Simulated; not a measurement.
{"pair": "Cs–Hf", "atomic_numbers": [55, 72], "series": ["Short-range repulsion between Cs and another atom", "Short-range repulsion between Hf and another atom"], "about": "The energy of two neutral atoms as they're pushed together, over that of the separate atoms in the same method. It sets how an ion scatters and slows in plasma etching, sputtering and implantation. Each value is that of the lowest electronic state found with the nuclei at rest. A real collision can be too fast to stay in that state, and can eject electrons, and in a solid the neighbours change the last few eV.", "method": "All-electron calculations in PySCF, spin-unrestricted, with scalar relativity (spin-free X2C), Gaussian nuclei, density fitting and no spin–orbit coupling. The basis is Dyall's uncontracted all-electron triple-zeta one, to which we added even-tempered diffuse functions, and d and f functions in its gaps. It has no counterpoise correction. Of the functionals, r²SCAN is the main one, and only ωB97M-V has a term for dispersion.", "search": "At each distance r²SCAN searched the spins and the numbers of filled σ, π, δ and φ orbitals, in the like double-zeta basis, with real orbitals and the symmetry C2v. It moved one electron at a time, tried the neighbouring distances' configurations and orbitals, and tried opposite spins on the two atoms. The other methods ranked up to twelve of its configurations within 2 eV of its lowest, in that basis. Its own lowest few and each of theirs were then run in the triple-zeta basis, where each method gives its lowest. They all start from r²SCAN's orbitals, so they can miss a state that it puts higher or lacks, as where Hartree–Fock would part the two spins further, or slide into another of the same symmetry. No solution's stability was tested, so one may be a saddle point, and too high. For each free atom, up to eight within 2 eV were run in every method. A d-block atom was also run from every high-spin filling of its s and d orbitals, and of their hybrids. Under about 100 eV, Hartree–Fock then made a like search of its own for the pair, and gives the lower of its two results. MP2 and CCSD(T) weren't run on that search's states.", "correlated_methods": "CCSD(T) is unrestricted MP2 in the triple-zeta basis, plus the difference between CCSD(T) and MP2 in the double-zeta one, without its highest empty orbitals. For the pair it's the lowest over the configurations that are lowest in r²SCAN, ωB97M-V or MP2. A run with an amplitude over 0.6 has broken down, and isn't counted, for the pair or for an atom. CCSD(T) also needs the same Hartree–Fock determinant in both bases. So under 100 eV it isn't given where a jump in the difference between their MP2 correlation energies suggests otherwise, as at about 0.2% of points. MP2 and CCSD(T) correlate the outer 33 of the 127 electrons, and are given only at distances where a gap still lies between those and the rest. In MP2 tests of four heavy pairs that freeze shallow shells, that raised the repulsion by up to 4% at 20 to 110 eV, and by up to 16% at a few eV.", "formulas": "ZBL, Kr–C and Molière aren't calculations of this pair. They're the general screened Coulomb formulas that simulators of sputtering and implantation use, with the last two on Firsov's screening length, as in SDTrimSP's manual (Mutzke et al., report IPP 2019-02).", "numerical_checks": "A sample of 89 pairs was searched again, about twice as widely. Atoms with open d shells are the hardest to search, and there is one such atom in 39 of those pairs, and two in 14. Of the sample's 1845 distances, the second search was over 0.05 eV lower at 5 (at worst by 0.08 eV, for Mg–La at 2.2 Å, or 4% of its energy of 2.11 eV), and the first at 4 (at worst by 0.12 eV, for Br–Zr at 2 Å, or 7.1% of its energy of -1.67 eV). At 24 test geometries of 12 pairs, a much finer grid, exact integrals on the same density, and dropping fewer nearly dependent functions each moved r²SCAN's repulsion by at most 0.004 eV, and at most 0.7%.", "lab_check": "This sort of pair hasn't been checked against measurements, which we have only for pairs of noble gases. Pairs of noble gases missed our check against 26 curves of 14 pairs, which were fitted to the scattering of fast beams between 1954 and 1974, and mostly come from one review (Leonas, Sov. Phys. Usp. 15, 266 (1973)). At the middles of those curves, from 0.4 to 78 eV, r²SCAN's closest approach is off by a mean 5.4% (the mark was 5%, the signed mean is +3.7% and the worst 13%), CCSD(T)'s by 5.4% and the ZBL formula's by 9.7%. In its changes between pairs, of a mean 0.61 Å, r²SCAN is off by 21% (the mark was a third), with the right sign in 219 of the 222 over 0.1 Å.", "doubts": ["All the methods lack spin–orbit coupling, which is strong in Hf. In rough tests of six pairs with W, Pt, Pb or Bi (smeared r²SCAN without spin, in the double-zeta basis), it raised the repulsion by 8 to 48% at 2 to 5 eV, and moved it by up to 5% near 35 eV, and by at most 0.6% over 200 eV. So the last few eV are probably too low, and the free atom's spin needn't be the real one's.", "Some of these results are doubtful; see the notes after them."], "free_atoms_in_r²SCAN": {"Cs": {"spin": 1, "highest_filled_level_eV": -2.32}, "Hf": {"spin": 2, "highest_filled_level_eV": -3.78}}, "energies_eV": [{"distance_Å": 0.4, "r²SCAN": 8451.1, "LDA": 8430.9, "PBE0": 8446.2, "ωB97M-V": 8451.5, "Hartree–Fock": 8458.1, "MP2": 8459.9, "CCSD(T)": 8460.2, "ZBL": 9469.6, "Kr–C": 8240.1, "Molière": 9997.7}, {"distance_Å": 0.45, "r²SCAN": 5826.5, "LDA": 5810.9, "PBE0": 5823.8, "ωB97M-V": 5828.2, "Hartree–Fock": 5835.1, "ZBL": 6666.9, "Kr–C": 5727.0, "Molière": 7218.3}, {"distance_Å": 0.5, "r²SCAN": 4153.1, "LDA": 4140.6, "PBE0": 4151.6, "ωB97M-V": 4155.6, "Hartree–Fock": 4161.3, "ZBL": 4801.7, "Kr–C": 4071.1, "Molière": 5289.9}, {"distance_Å": 0.6, "r²SCAN": 2268.0, "LDA": 2258.4, "PBE0": 2267.8, "ωB97M-V": 2270.9, "Hartree–Fock": 2279.3, "ZBL": 2625.8, "Kr–C": 2169.7, "Molière": 2933.0}, {"distance_Å": 0.7, "r²SCAN": 1296.3, "LDA": 1288.3, "PBE0": 1297.1, "ωB97M-V": 1299.6, "Hartree–Fock": 1309.9, "ZBL": 1513.9, "Kr–C": 1219.3, "Molière": 1675.6}, {"distance_Å": 0.8, "r²SCAN": 769.4, "LDA": 762.8, "PBE0": 770.5, "ωB97M-V": 772.2, "Hartree–Fock": 782.4, "MP2": 773.6, "CCSD(T)": 777.2, "ZBL": 908.1, "Kr–C": 711.4, "Molière": 977.8}, {"distance_Å": 0.9, "r²SCAN": 479.6, "LDA": 473.9, "PBE0": 480.7, "ωB97M-V": 482.1, "Hartree–Fock": 491.7, "MP2": 482.3, "CCSD(T)": 485.7, "ZBL": 562.3, "Kr–C": 426.3, "Molière": 579.7}, {"distance_Å": 1.0, "r²SCAN": 310.0, "LDA": 304.9, "PBE0": 311.0, "ωB97M-V": 312.2, "Hartree–Fock": 321.4, "MP2": 312.1, "CCSD(T)": 315.1, "ZBL": 357.7, "Kr–C": 260.6, "Molière": 348.0}, {"distance_Å": 1.1, "r²SCAN": 204.5, "LDA": 200.1, "PBE0": 205.4, "ωB97M-V": 206.5, "Hartree–Fock": 215.0, "MP2": 205.9, "CCSD(T)": 208.7, "ZBL": 232.9, "Kr–C": 161.6, "Molière": 211.0}, {"distance_Å": 1.2, "r²SCAN": 137.7, "LDA": 134.0, "PBE0": 138.5, "ωB97M-V": 139.5, "Hartree–Fock": 146.8, "MP2": 138.6, "CCSD(T)": 141.1, "ZBL": 155.0, "Kr–C": 101.3, "Molière": 129.0}, {"distance_Å": 1.3, "r²SCAN": 94.5, "LDA": 91.42, "PBE0": 95.2, "ωB97M-V": 96.2, "Hartree–Fock": 101.4, "MP2": 95.13, "CCSD(T)": 97.31, "ZBL": 105.1, "Kr–C": 64.07, "Molière": 79.45}, {"distance_Å": 1.4, "r²SCAN": 64.83, "LDA": 62.37, "PBE0": 65.42, "ωB97M-V": 66.34, "Hartree–Fock": 70.74, "MP2": 65.43, "CCSD(T)": 67.23, "ZBL": 72.52, "Kr–C": 40.81, "Molière": 49.21}, {"distance_Å": 1.5, "r²SCAN": 44.81, "LDA": 42.51, "PBE0": 45.22, "ωB97M-V": 45.92, "Hartree–Fock": 50.1, "MP2": 45.06, "CCSD(T)": 46.65, "ZBL": 50.84, "Kr–C": 26.14, "Molière": 30.63}, {"distance_Å": 1.6, "r²SCAN": 31.13, "LDA": 29.11, "PBE0": 31.46, "ωB97M-V": 32.09, "Hartree–Fock": 35.88, "MP2": 31.3, "CCSD(T)": 32.68, "ZBL": 36.14, "Kr–C": 16.83, "Molière": 19.16}, {"distance_Å": 1.8, "r²SCAN": 14.73, "LDA": 13.3, "PBE0": 15.01, "ωB97M-V": 15.59, "Hartree–Fock": 18.71, "MP2": 14.99, "CCSD(T)": 16.0, "ZBL": 18.93, "Kr–C": 7.059, "Molière": 7.577}, {"distance_Å": 2.0, "r²SCAN": 6.806, "LDA": 5.745, "PBE0": 7.047, "ωB97M-V": 7.523, "Hartree–Fock": 9.911, "MP2": 7.239, "CCSD(T)": 7.764, "ZBL": 10.31, "Kr–C": 2.999, "Molière": 3.034}, {"distance_Å": 2.2, "r²SCAN": 2.996, "LDA": 2.208, "PBE0": 3.212, "ωB97M-V": 3.571, "Hartree–Fock": 5.324, "MP2": 3.494, "CCSD(T)": 3.725, "ZBL": 5.772, "Kr–C": 1.287, "Molière": 1.227}, {"distance_Å": 2.4, "r²SCAN": 1.148, "LDA": 0.574, "PBE0": 1.364, "ωB97M-V": 1.643, "Hartree–Fock": 2.942, "MP2": 1.586, "CCSD(T)": 1.76, "ZBL": 3.302, "Kr–C": 0.557, "Molière": 0.501}, {"distance_Å": 2.6, "r²SCAN": 0.225, "LDA": -0.202, "PBE0": 0.443, "ωB97M-V": 0.688, "Hartree–Fock": 1.683, "MP2": 0.71, "CCSD(T)": 0.793, "ZBL": 1.918, "Kr–C": 0.243, "Molière": 0.206}, {"distance_Å": 2.8, "r²SCAN": -0.249, "LDA": -0.587, "PBE0": -0.038, "ωB97M-V": 0.196, "Hartree–Fock": 0.975, "MP2": 0.318, "CCSD(T)": 0.3, "ZBL": 1.128, "Kr–C": 0.106, "Molière": 0.085}, {"distance_Å": 3.0, "r²SCAN": -0.486, "LDA": -0.767, "PBE0": -0.286, "ωB97M-V": -0.056, "Hartree–Fock": 0.556, "MP2": 0.199, "CCSD(T)": 0.045, "ZBL": 0.669, "Kr–C": 0.047, "Molière": 0.035}], "closest_approach": {"about": "The turning point of a head-on collision with that energy in the centre-of-mass frame, by interpolating each method's energies.", "values": [{"energy_eV": 1, "distance_Å": {"r²SCAN": 2.424, "LDA": 2.331, "PBE0": 2.464, "ωB97M-V": 2.519, "Hartree–Fock": 2.791, "MP2": 2.515, "CCSD(T)": 2.545, "ZBL": 2.846, "Kr–C": 2.26, "Molière": 2.246}, "formulas'_errors_in_%_of_r²SCAN's_distance": {"ZBL": 17.4, "Kr–C": -6.8, "Molière": -7.4}, "of_the_methods_but_Hartree–Fock": {"spread_in_%_of_r²SCAN's_distance": 8.8, "against_ZBL": "all stop the atoms closer together"}}, {"energy_eV": 3, "distance_Å": {"r²SCAN": 2.2, "LDA": 2.14, "PBE0": 2.217, "ωB97M-V": 2.246, "Hartree–Fock": 2.393, "MP2": 2.24, "CCSD(T)": 2.258, "ZBL": 2.435, "Kr–C": 2.0, "Molière": 2.002}, "formulas'_errors_in_%_of_r²SCAN's_distance": {"ZBL": 10.7, "Kr–C": -9.1, "Molière": -9.0}, "of_the_methods_but_Hartree–Fock": {"spread_in_%_of_r²SCAN's_distance": 5.4, "against_ZBL": "all stop the atoms closer together"}}, {"energy_eV": 10, "distance_Å": {"r²SCAN": 1.901, "LDA": 1.87, "PBE0": 1.908, "ωB97M-V": 1.922, "Hartree–Fock": 1.997, "MP2": 1.911, "CCSD(T)": 1.93, "ZBL": 2.01, "Kr–C": 1.719, "Molière": 1.74}, "formulas'_errors_in_%_of_r²SCAN's_distance": {"ZBL": 5.7, "Kr–C": -9.6, "Molière": -8.5}, "of_the_methods_but_Hartree–Fock": {"spread_in_%_of_r²SCAN's_distance": 3.2, "against_ZBL": "all stop the atoms closer together"}}, {"energy_eV": 30, "distance_Å": {"r²SCAN": 1.61, "LDA": 1.592, "PBE0": 1.613, "ωB97M-V": 1.619, "Hartree–Fock": 1.654, "MP2": 1.611, "CCSD(T)": 1.624, "ZBL": 1.656, "Kr–C": 1.469, "Molière": 1.504}, "formulas'_errors_in_%_of_r²SCAN's_distance": {"ZBL": 2.9, "Kr–C": -8.8, "Molière": -6.6}, "of_the_methods_but_Hartree–Fock": {"spread_in_%_of_r²SCAN's_distance": 2.0, "against_ZBL": "all stop the atoms closer together"}}, {"energy_eV": 100, "distance_Å": {"r²SCAN": 1.285, "LDA": 1.276, "PBE0": 1.287, "ωB97M-V": 1.29, "Hartree–Fock": 1.304, "MP2": 1.287, "CCSD(T)": 1.293, "ZBL": 1.313, "Kr–C": 1.203, "Molière": 1.252}, "formulas'_errors_in_%_of_r²SCAN's_distance": {"ZBL": 2.2, "Kr–C": -6.4, "Molière": -2.5}, "of_the_methods_but_Hartree–Fock": {"spread_in_%_of_r²SCAN's_distance": 1.3, "against_ZBL": "all stop the atoms closer together"}}, {"energy_eV": 300, "distance_Å": {"r²SCAN": 1.008, "LDA": 1.004, "PBE0": 1.009, "ωB97M-V": 1.009, "Hartree–Fock": 1.017, "MP2": 1.009, "CCSD(T)": 1.012, "ZBL": 1.04, "Kr–C": 0.971, "Molière": 1.029}, "formulas'_errors_in_%_of_r²SCAN's_distance": {"ZBL": 3.2, "Kr–C": -3.6, "Molière": 2.2}, "of_the_methods_but_Hartree–Fock": {"spread_in_%_of_r²SCAN's_distance": 0.8, "against_ZBL": "all stop the atoms closer together"}}, {"energy_eV": 1000, "distance_Å": {"r²SCAN": 0.749, "LDA": 0.747, "PBE0": 0.749, "ωB97M-V": 0.749, "Hartree–Fock": 0.751, "ZBL": 0.781, "Kr–C": 0.736, "Molière": 0.796}, "formulas'_errors_in_%_of_r²SCAN's_distance": {"ZBL": 4.3, "Kr–C": -1.7, "Molière": 6.3}, "of_the_methods_but_Hartree–Fock": {"spread_in_%_of_r²SCAN's_distance": 0.3, "against_ZBL": "all stop the atoms closer together"}}, {"energy_eV": 3000, "distance_Å": {"r²SCAN": 0.552, "LDA": 0.552, "PBE0": 0.552, "ωB97M-V": 0.552, "Hartree–Fock": 0.553, "ZBL": 0.577, "Kr–C": 0.547, "Molière": 0.596}, "formulas'_errors_in_%_of_r²SCAN's_distance": {"ZBL": 4.5, "Kr–C": -0.9, "Molière": 7.9}, "of_the_methods_but_Hartree–Fock": {"spread_in_%_of_r²SCAN's_distance": 0.1, "against_ZBL": "all stop the atoms closer together"}}]}, "momentum_transfer_cross_section": {"about": "The classical scattering integral of 1 − cos θ over the impact area, at that energy in the centre-of-mass frame, by our own quadrature. A calculated curve counts only where it's positive, so the pair's attraction is left out. The nuclear stopping is the energy that the moving atom loses to one at rest, integrated over the impact area, and so is that area times half its loss in a head-on collision. It's for the elements' mean masses, and leaves out electronic stopping.", "values": [{"energy_eV": 100, "area_Å²": {"r²SCAN": 5.98, "LDA": 5.9, "PBE0": 5.99, "ωB97M-V": 6.02, "MP2": 5.98, "CCSD(T)": 6.05, "ZBL": 6.21, "Kr–C": 5.12, "Molière": 5.48}, "formulas'_errors_in_%_of_r²SCAN's_area": {"ZBL": 3.8, "Kr–C": -14.4, "Molière": -8.3}, "nuclear_stopping": {"Cs on Hf": {"energy_in_the_laboratory_eV": 174, "eV_Å²": {"r²SCAN": 510.0, "ZBL": 530.0}}, "Hf on Cs": {"energy_in_the_laboratory_eV": 234, "eV_Å²": {"r²SCAN": 685.0, "ZBL": 712.0}}}}, {"energy_eV": 300, "area_Å²": {"r²SCAN": 3.77, "LDA": 3.73, "PBE0": 3.77, "ωB97M-V": 3.78, "MP2": 3.78, "CCSD(T)": 3.8, "ZBL": 3.96, "Kr–C": 3.42, "Molière": 3.79}, "formulas'_errors_in_%_of_r²SCAN's_area": {"ZBL": 5.1, "Kr–C": -9.3, "Molière": 0.6}, "nuclear_stopping": {"Cs on Hf": {"energy_in_the_laboratory_eV": 523, "eV_Å²": {"r²SCAN": 965.0, "ZBL": 1010.0}}, "Hf on Cs": {"energy_in_the_laboratory_eV": 703, "eV_Å²": {"r²SCAN": 1300.0, "ZBL": 1360.0}}}}, {"energy_eV": 1000, "area_Å²": {"r²SCAN": 2.12, "LDA": 2.11, "PBE0": 2.12, "ωB97M-V": 2.12, "ZBL": 2.29, "Kr–C": 2.03, "Molière": 2.34}, "formulas'_errors_in_%_of_r²SCAN's_area": {"ZBL": 8.1, "Kr–C": -4.2, "Molière": 10.5}, "nuclear_stopping": {"Cs on Hf": {"energy_in_the_laboratory_eV": 1745, "eV_Å²": {"r²SCAN": 1810.0, "ZBL": 1960.0}}, "Hf on Cs": {"energy_in_the_laboratory_eV": 2343, "eV_Å²": {"r²SCAN": 2430.0, "ZBL": 2630.0}}}}, {"energy_eV": 3000, "area_Å²": {"r²SCAN": 1.19, "LDA": 1.19, "PBE0": 1.19, "ωB97M-V": 1.19, "ZBL": 1.3, "Kr–C": 1.16, "Molière": 1.38}, "formulas'_errors_in_%_of_r²SCAN's_area": {"ZBL": 8.8, "Kr–C": -2.4, "Molière": 15.6}, "nuclear_stopping": {"Cs on Hf": {"energy_in_the_laboratory_eV": 5234, "eV_Å²": {"r²SCAN": 3050.0, "ZBL": 3320.0}}, "Hf on Cs": {"energy_in_the_laboratory_eV": 7029, "eV_Å²": {"r²SCAN": 4090.0, "ZBL": 4460.0}}}}]}, "electronic_states": {"about": "In r²SCAN. The screening is the energy as a share of the bare nuclei's repulsion. The spin is the excess of electrons with one spin over those with the other, or 2S. Where S² is well over S(S + 1), the determinant mixes several spin states, and its spin needn't be the true ground state's. Other methods' spins are given where their lowest configuration's differs. A dipole is positive if the second atom's end is. The next configuration's energy is over the lowest's, and is given only where one that was run lies within 1 eV. It has to differ in its numbers of σ, π, δ or φ electrons, or of doubly filled orbitals.", "values": [{"distance_Å": 0.4, "screening": 0.0593, "electrons": "43 σ, 52 π, 24 δ, 8 φ", "spin": 1, "S²": 0.76, "highest_filled_level_eV": -4.16, "dipole_D": 1.16, "starts_tried": 14}, {"distance_Å": 0.45, "screening": 0.046, "electrons": "44 σ, 52 π, 24 δ, 7 φ", "spin": 1, "S²": 0.77, "highest_filled_level_eV": -4.47, "dipole_D": 4.31, "starts_tried": 16}, {"distance_Å": 0.5, "screening": 0.0364, "electrons": "45 σ, 52 π, 24 δ, 6 φ", "spin": 1, "S²": 1.75, "highest_filled_level_eV": -4.89, "dipole_D": 2.16, "spin_in_other_methods": {"LDA": 3, "PBE0": 3, "ωB97M-V": 3, "Hartree–Fock": 3}, "next_configuration_eV": 0.87, "starts_tried": 20}, {"distance_Å": 0.6, "screening": 0.0239, "electrons": "46 σ, 52 π, 24 δ, 5 φ", "spin": 1, "S²": 0.75, "highest_filled_level_eV": -4.39, "dipole_D": -2.7, "starts_tried": 16}, {"distance_Å": 0.7, "screening": 0.0159, "electrons": "46 σ, 52 π, 24 δ, 5 φ", "spin": 1, "S²": 0.76, "highest_filled_level_eV": -2.03, "dipole_D": -4.71, "next_configuration_eV": 0.44, "starts_tried": 17}, {"distance_Å": 0.8, "screening": 0.0108, "electrons": "46 σ, 53 π, 24 δ, 4 φ", "spin": 1, "S²": 0.77, "highest_filled_level_eV": -2.9, "dipole_D": -5.67, "next_configuration_eV": 0.56, "starts_tried": 15}, {"distance_Å": 0.9, "screening": 0.00757, "electrons": "46 σ, 53 π, 24 δ, 4 φ", "spin": 1, "S²": 0.76, "highest_filled_level_eV": -3.22, "dipole_D": -5.15, "spin_in_other_methods": {"Hartree–Fock": 3}, "next_configuration_eV": 0.28, "starts_tried": 15}, {"distance_Å": 1.0, "screening": 0.00544, "electrons": "46 σ, 53 π, 24 δ, 4 φ", "spin": 1, "S²": 0.76, "highest_filled_level_eV": -3.24, "dipole_D": -4.04, "spin_in_other_methods": {"Hartree–Fock": 3}, "next_configuration_eV": 0.67, "starts_tried": 11}, {"distance_Å": 1.1, "screening": 0.00394, "electrons": "46 σ, 53 π, 24 δ, 4 φ", "spin": 1, "S²": 0.76, "highest_filled_level_eV": -3.22, "dipole_D": -2.77, "starts_tried": 16}, {"distance_Å": 1.2, "screening": 0.0029, "electrons": "46 σ, 53 π, 24 δ, 4 φ", "spin": 1, "S²": 0.77, "highest_filled_level_eV": -3.32, "dipole_D": -1.84, "spin_in_other_methods": {"Hartree–Fock": 3}, "next_configuration_eV": 0.32, "starts_tried": 23}, {"distance_Å": 1.3, "screening": 0.00215, "electrons": "47 σ, 53 π, 23 δ, 4 φ", "spin": 3, "S²": 3.77, "highest_filled_level_eV": -3.46, "dipole_D": -0.93, "spin_in_other_methods": {"LDA": 1, "PBE0": 5, "ωB97M-V": 5, "Hartree–Fock": 5, "MP2": 1, "CCSD(T)": 1}, "next_configuration_eV": 0.04, "starts_tried": 21}, {"distance_Å": 1.4, "screening": 0.00159, "electrons": "47 σ, 54 π, 22 δ, 4 φ", "spin": 5, "S²": 8.77, "highest_filled_level_eV": -3.66, "dipole_D": -0.69, "spin_in_other_methods": {"LDA": 3, "ωB97M-V": 3, "MP2": 3, "CCSD(T)": 3}, "next_configuration_eV": 0.16, "starts_tried": 21}, {"distance_Å": 1.5, "screening": 0.00118, "electrons": "48 σ, 53 π, 22 δ, 4 φ", "spin": 3, "S²": 3.76, "highest_filled_level_eV": -3.33, "dipole_D": -0.76, "spin_in_other_methods": {"Hartree–Fock": 5}, "next_configuration_eV": 0.04, "starts_tried": 22}, {"distance_Å": 1.6, "screening": 0.000873, "electrons": "48 σ, 53 π, 22 δ, 4 φ", "spin": 3, "S²": 3.77, "highest_filled_level_eV": -3.2, "dipole_D": -1.03, "spin_in_other_methods": {"Hartree–Fock": 5}, "next_configuration_eV": 0.02, "starts_tried": 21}, {"distance_Å": 1.8, "screening": 0.000465, "electrons": "48 σ, 54 π, 21 δ, 4 φ", "spin": 3, "S²": 3.78, "highest_filled_level_eV": -3.22, "dipole_D": -1.38, "next_configuration_eV": 0.43, "starts_tried": 19}, {"distance_Å": 2.0, "screening": 0.000239, "electrons": "48 σ, 54 π, 21 δ, 4 φ", "spin": 3, "S²": 3.78, "highest_filled_level_eV": -2.87, "dipole_D": -2.47, "next_configuration_eV": 0.56, "starts_tried": 16}, {"distance_Å": 2.2, "screening": 0.000116, "electrons": "48 σ, 54 π, 21 δ, 4 φ", "spin": 3, "S²": 3.78, "highest_filled_level_eV": -2.72, "dipole_D": -4.04, "next_configuration_eV": 0.44, "starts_tried": 19}, {"distance_Å": 2.4, "screening": 4.83e-05, "electrons": "48 σ, 54 π, 21 δ, 4 φ", "spin": 3, "S²": 3.81, "highest_filled_level_eV": -2.65, "dipole_D": -5.54, "next_configuration_eV": 0.29, "starts_tried": 19}, {"distance_Å": 2.6, "screening": 1.03e-05, "electrons": "48 σ, 54 π, 21 δ, 4 φ", "spin": 3, "S²": 3.84, "highest_filled_level_eV": -2.55, "dipole_D": -6.44, "next_configuration_eV": 0.23, "starts_tried": 18}, {"distance_Å": 2.8, "screening": -1.22e-05, "electrons": "48 σ, 54 π, 21 δ, 4 φ", "spin": 3, "S²": 3.85, "highest_filled_level_eV": -2.42, "dipole_D": -6.9, "next_configuration_eV": 0.23, "starts_tried": 19}, {"distance_Å": 3.0, "screening": -2.56e-05, "electrons": "48 σ, 54 π, 21 δ, 4 φ", "spin": 3, "S²": 3.86, "highest_filled_level_eV": -2.29, "dipole_D": -7.27, "next_configuration_eV": 0.25, "starts_tried": 21}]}, "convergence_with_the_basis": [{"distance_Å": 0.6, "r²SCAN_eV": {"double_zeta": 2299.7, "triple_zeta": 2268.0, "quadruple_zeta": 2255.3}, "triple_over_quadruple_in_%": 0.6}, {"distance_Å": 1.0, "r²SCAN_eV": {"double_zeta": 318.7, "triple_zeta": 310.0, "quadruple_zeta": 307.2}, "triple_over_quadruple_in_%": 0.9}, {"distance_Å": 1.6, "r²SCAN_eV": {"double_zeta": 31.45, "triple_zeta": 31.13, "quadruple_zeta": 30.7}, "triple_over_quadruple_in_%": 1.4}, {"distance_Å": 2.2, "r²SCAN_eV": {"double_zeta": 3.129, "triple_zeta": 2.996, "quadruple_zeta": 2.956}, "triple_over_quadruple_in_%": 1.3}], "against_VASP": {"about": "How close VASP's PAW files can come. These are other runs than those above: r²SCAN without spin and with Fermi smearing of 0.3 eV, for the pair and its atoms, so that both codes treat spin and occupations alike. The values are free energies. VASP had its PBE-made files, a cubic box of 11 Å and the stated cutoff. Its error is against PySCF with all electrons, and includes those of its frozen cores, its overlapping spheres, its cutoff and its box, and that of PySCF's basis. The box's reached 3.5% in tests with Cs, at 3 eV. VASP's error is given as a percentage only where the all-electron repulsion is over 3 eV. A null is a run that didn't converge or finish, as VASP's may not where its spheres overlap far.", "values": [{"distance_Å": 1.1, "all_electrons_eV": 204.1, "VASP_eV": {"Cs_sv and Hf at 400 eV": 117.0, "Cs_sv and Hf_pv at 400 eV": 168.3, "Cs_sv_GW and Hf_sv_GW at 900 eV": 207.2}, "error_in_%": {"Cs_sv and Hf at 400 eV": -42.7, "Cs_sv and Hf_pv at 400 eV": -17.6, "Cs_sv_GW and Hf_sv_GW at 900 eV": 1.5}}, {"distance_Å": 1.2, "all_electrons_eV": 137.3, "VASP_eV": {"Cs_sv and Hf at 400 eV": 93.61, "Cs_sv and Hf_pv at 400 eV": 122.7, "Cs_sv_GW and Hf_sv_GW at 900 eV": 149.1}, "error_in_%": {"Cs_sv and Hf at 400 eV": -31.8, "Cs_sv and Hf_pv at 400 eV": -10.7, "Cs_sv_GW and Hf_sv_GW at 900 eV": 8.6}}, {"distance_Å": 1.3, "all_electrons_eV": 94.16, "VASP_eV": {"Cs_sv and Hf at 400 eV": 73.21, "Cs_sv and Hf_pv at 400 eV": 88.9, "Cs_sv_GW and Hf_sv_GW at 900 eV": 106.3}, "error_in_%": {"Cs_sv and Hf at 400 eV": -22.2, "Cs_sv and Hf_pv at 400 eV": -5.6, "Cs_sv_GW and Hf_sv_GW at 900 eV": 12.9}}, {"distance_Å": 1.4, "all_electrons_eV": 64.65, "VASP_eV": {"Cs_sv and Hf at 400 eV": 56.08, "Cs_sv and Hf_pv at 400 eV": 63.94, "Cs_sv_GW and Hf_sv_GW at 900 eV": 73.93}, "error_in_%": {"Cs_sv and Hf at 400 eV": -13.3, "Cs_sv and Hf_pv at 400 eV": -1.1, "Cs_sv_GW and Hf_sv_GW at 900 eV": 14.4}}, {"distance_Å": 1.5, "all_electrons_eV": 44.61, "VASP_eV": {"Cs_sv and Hf at 400 eV": 42.17, "Cs_sv and Hf_pv at 400 eV": 45.69, "Cs_sv_GW and Hf_sv_GW at 900 eV": 50.54}, "error_in_%": {"Cs_sv and Hf at 400 eV": -5.5, "Cs_sv and Hf_pv at 400 eV": 2.4, "Cs_sv_GW and Hf_sv_GW at 900 eV": 13.3}}, {"distance_Å": 1.6, "all_electrons_eV": 30.91, "VASP_eV": {"Cs_sv and Hf at 400 eV": 31.05, "Cs_sv and Hf_pv at 400 eV": 32.37, "Cs_sv_GW and Hf_sv_GW at 900 eV": 34.19}, "error_in_%": {"Cs_sv and Hf at 400 eV": 0.5, "Cs_sv and Hf_pv at 400 eV": 4.7, "Cs_sv_GW and Hf_sv_GW at 900 eV": 10.6}}, {"distance_Å": 1.8, "all_electrons_eV": 14.82, "VASP_eV": {"Cs_sv and Hf at 400 eV": 15.88, "Cs_sv and Hf_pv at 400 eV": 15.83, "Cs_sv_GW and Hf_sv_GW at 900 eV": 15.7}, "error_in_%": {"Cs_sv and Hf at 400 eV": 7.2, "Cs_sv and Hf_pv at 400 eV": 6.8, "Cs_sv_GW and Hf_sv_GW at 900 eV": 6.0}}, {"distance_Å": 2.0, "all_electrons_eV": 6.958, "VASP_eV": {"Cs_sv and Hf at 400 eV": 7.621, "Cs_sv and Hf_pv at 400 eV": 7.503, "Cs_sv_GW and Hf_sv_GW at 900 eV": 7.321}, "error_in_%": {"Cs_sv and Hf at 400 eV": 9.5, "Cs_sv and Hf_pv at 400 eV": 7.8, "Cs_sv_GW and Hf_sv_GW at 900 eV": 5.2}}, {"distance_Å": 2.2, "all_electrons_eV": 3.124, "VASP_eV": {"Cs_sv and Hf at 400 eV": 3.474, "Cs_sv and Hf_pv at 400 eV": 3.429, "Cs_sv_GW and Hf_sv_GW at 900 eV": 3.281}, "error_in_%": {"Cs_sv and Hf at 400 eV": 11.2, "Cs_sv and Hf_pv at 400 eV": 9.8, "Cs_sv_GW and Hf_sv_GW at 900 eV": 5.0}}, {"distance_Å": 2.4, "all_electrons_eV": 1.265, "VASP_eV": {"Cs_sv and Hf at 400 eV": 1.463, "Cs_sv and Hf_pv at 400 eV": 1.463, "Cs_sv_GW and Hf_sv_GW at 900 eV": 1.343}}]}, "notes_on_the_results": {"doubts": ["At 2.2 Å a coupled-cluster amplitude is over 0.25, so one determinant describes the pair poorly, and MP2 and CCSD(T) are less sure there."]}, "run_times": ["a free atom's levels in PySCF, in r²SCAN and then Hartree–Fock, to choose its frozen core, 2 runs (1 atoms): 6 to 20 s each on 16 vCPUs (AMD EPYC).", "all-electron runs of a free atom in PySCF: a search of its configurations in r²SCAN, and then LDA, PBE0, ωB97M-V, Hartree–Fock, MP2 and CCSD(T), 2 runs (1 atoms): 43 to 657 s each on 16 vCPUs (AMD EPYC).", "all-electron runs of the pair at each distance in PySCF: a search of its configurations in r²SCAN, and then LDA, PBE0, ωB97M-V, Hartree–Fock, MP2 and CCSD(T) (2 atoms): 16,196 s on 32 vCPUs (AMD EPYC).", "a search of the pair's configurations, in all-electron Hartree–Fock in PySCF (2 atoms): 12,567 s on 32 vCPUs (AMD EPYC).", "all-electron runs of a free atom in PySCF, from each high-spin filling of its s and d orbitals: r²SCAN, LDA, PBE0, ωB97M-V, Hartree–Fock, MP2 and CCSD(T) (1 atoms): 282 s on 16 vCPUs (AMD EPYC).", "all-electron r²SCAN single points without spin in PySCF, of the pair and its atoms (2 atoms): 348 s on 16 vCPUs (AMD EPYC)."]}